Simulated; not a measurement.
{"formula": "Zr2SnN", "space_group": "P6_3/mmc", "property": "orbital make-up of the electronic states", "method": {"name": "r²SCAN, with Löwdin's projections of the states", "program": "our DFT code", "known_error": "In our tests on 61 crystals, our DFT code and VASP agreed within 0.05 eV on a centre and 1 point on a share nine times in ten, but another choice of orbitals often changes a share by 10 to 60% of itself, and typically moves a centre by 0.1 eV, or by 0.3 for an early metal's d and 0.7 for a metal's p."}, "notes": ["Our DFT code projects the states on free atoms' orbitals, made orthogonal by Löwdin's method, and our own script averages over energy, so counts and shares are approximate.", "A shell's centre is the mean energy of the middle 80% of its filled states, over all its element's atoms, and its marks are the means around their 10% and 90% points. Its count includes its share of the bonds, so a formally empty shell has one too.", "What a shell has below the lowest energy that is counted, as in the 2s bands of N, O and F, is left out, so its count can be short.", "Energies are from the Fermi level, and states are counted down to −12 eV, or −17 for Sn 5s. A shell may have gaps between its marks, so its centre is a mean and needn't be a level. Weight in a distant band can pull a mark far out, and the centre too.", "Densities of states are of both spins, and are converged to about 5%, except beside narrow peaks and in dips. Those at the Fermi level are averaged over about 0.1 eV, so beside a steep edge they take in its tail.", "The rest of the states lies in shells that aren't named, such as most elements' outer s, or in no orbital, as between the atoms. Most metals' empty p shells aren't projected on, so their neighbours' counts and shares take in part of that weight.", "These states are calculated without spin–orbit coupling, which would split Sn 5p."], "structure": {"cell": {"a": 3.305, "c": 14.63}, "sites": [["Zr", "4f", "1/3", "2/3", 0.5857], ["Sn", "2c", "1/3", "2/3", 0.25], ["N", "2a", 0, 0, 0]], "relaxed_in": "r²SCAN", "starting_structure": "a calculated one, made by putting other elements into a structure from the Materials Project or the Crystallography Open Database and relaxing it with the learned potential PET-OMat"}, "values": {"filled_shells": {"Zr 4d": {"electrons_per_atom": 2.9, "centre_eV": -3.01, "lower_mark_eV": -6.3, "upper_mark_eV": -0.5}, "Sn 5s": {"electrons_per_atom": 1.4, "centre_eV": -7.93, "lower_mark_eV": -10.4, "upper_mark_eV": -4.0}, "Sn 5p": {"electrons_per_atom": 2.8, "centre_eV": -3.41, "lower_mark_eV": -7.5, "upper_mark_eV": -1.4}, "N 2p": {"electrons_per_atom": 4.0, "centre_eV": -5.49, "lower_mark_eV": -6.3, "upper_mark_eV": -4.5}}, "states_at_the_fermi_level_per_eV_per_atom": 0.42, "mean_states_per_eV_per_atom_in_ranges_from_the_fermi_level": {"−1.5 to 0 eV": 0.34, "−0.3 to 0 eV": 0.42, "0 to 0.3 eV": 0.42, "0 to 1.5 eV": 0.59}, "shares_at_the_fermi_level_percent": {"Zr 4d": 75, "Sn 5p": 12, "N 2p": 6, "Sn 5s": 2, "the rest": 5}, "states_at_the_fermi_level_per_eV_per_atom_of_its_element": {"Zr 4d": 0.63, "Sn 5s": 0.037, "Sn 5p": 0.21, "N 2p": 0.096}}, "ground_state": {"method": "r²SCAN", "program": "our DFT code", "energy_above_hull_meV_per_atom": 54, "magnetic_order": "none"}, "notes_on_the_results": {"notes": ["Within 1.5 eV of the Fermi level the density of states, per eV and atom and averaged over about 0.1 eV, is highest (0.84) at +1.45 eV. Within 1.5 eV of the Fermi level it is lowest (0.24) at −1.35 eV."]}, "run_times": {"this_property": ["Our DFT code, r²SCAN single point with density of states (8 atoms, 432 k-points, 2,645-point k-mesh for the density of states): 33 s on 4 vCPUs (AMD EPYC)."]}}